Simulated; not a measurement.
{"formula": "Y3Mg2Ga", "space_group": "P-3m1", "property": "Bader charges", "method": {"name": "r²SCAN, with Bader's analysis of the density", "program": "our DFT code", "known_error": "In our tests on over 100 crystals, our DFT code's and VASP's mean charges of an element differed by 0.01 e in the median, and by about 0.3 e at most, in perchlorates, where our DFT code's match a calculation with all the electrons."}, "notes": ["Sites are numbered by element in the order of the structure's list, and are given only where an element's atoms differ by 0.05 e or more.", "A Bader charge is not an oxidation state: in a salt it's usually smaller, and in an alloy it also counts how the atoms share the space.", "Our own script averages the atoms' charges, and gives any maximum of the density on a bond between two like atoms of a non-metal or metalloid to those atoms.", "Electrons between the atoms, as in an electride, count as an atom's unless the density has a maximum there."], "structure": {"cell": {"a": 5.245, "c": 6.453}, "sites": [["Y", "1a", 0, 0, 0], ["Y", "2d", "1/3", "2/3", 0.3475], ["Mg", "2d", "1/3", "2/3", 0.8537], ["Ga", "1b", 0, 0, 0.5]], "relaxed_in": "r²SCAN", "starting_structure": "a calculated one from the Alexandria database"}, "values": {"mean_charges_e": {"Y": 1.18, "Mg": -0.64, "Ga": -2.26}, "charges_of_unlike_sites_e": {"Y1": 1.09, "Y2": 1.22}, "mean_basin_volumes_Å3": {"Y": 21.0, "Mg": 26.0, "Ga": 38.6}}, "ground_state": {"method": "r²SCAN", "program": "our DFT code", "energy_above_hull_meV_per_atom": 44, "magnetic_order": "none"}, "run_times": {"this_property": ["Our DFT code, r²SCAN single point with Bader charges (6 atoms, 800 k-points): 14 s on 4 vCPUs (AMD EPYC)."]}}